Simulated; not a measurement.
{"formula": "RbClO3", "space_group": "R3m", "property": "the optical frequencies, with the atoms that move in each", "method": {"name": "lattice dynamics at Γ, starting from the crystal as relaxed in PBEsol", "program": "our DFT code", "run_in": "PBEsol", "as_run": ["Our DFT code calculated the vibrations at Γ by perturbation theory in PBEsol, for the relaxed crystal."], "in_general": "The harmonic frequencies at the zone centre of the primitive cell are calculated in the ground state's own method and magnetic order, for a metal or an insulator. They leave out the longitudinal shift, anharmonicity and the rest of the zone, so they can't show that a crystal is stable. Against 15 or more crystals' measurements, r²SCAN's and HSE06's highest frequency was typically 2 or 3% off, more if soft. Our DFT code gives the force constants, or VASP the forces on displaced atoms, from which our own scripts take them. The scripts impose the crystal's symmetry and the acoustic sum rule, and find the modes."}, "notes": ["Our DFT code calculated the vibrations at Γ by perturbation theory in PBEsol, for the relaxed crystal."], "values": {"lowest_optical_vibration_at_Γ_in_cm⁻¹": 71, "highest_vibration_at_Γ_without_the_longitudinal_shift_in_cm⁻¹": 927}, "structure": {"cell": {"a": 6.005, "c": 8.439}, "sites": [["Rb", "3a", 0, 0, 0], ["Cl", "3a", 0, 0, 0.4739], ["O", "9b", 0.1338, 0.8662, 0.4062]], "relaxed_in": "PBEsol", "starting_structure": "a measured one from the Crystallography Open Database"}, "notes_on_the_results": {"notes": ["Optical vibrations at Γ in cm⁻¹, each with the element that has the largest share of its kinetic energy: 71 (49% Rb), 95 (×2, 49% Rb), 114 (100% O), 135 (×2, 94% O), 459 (×2, 87% O), 586 (69% O), 919 (73% O), 927 (×2, 61% O). In a polar crystal these are the transverse frequencies.", "Each element's frequency in cm⁻¹, if one of its atoms moved in every primitive cell, all in step, with the other atoms held, as a root mean square over sites and directions: Rb 62, Cl 595 and O 508. The root mean square of all the frequencies at Γ, with the three acoustic ones as zero, is 476 cm⁻¹."]}, "run_times": {"this_calculation": ["Our DFT code, PBEsol DFPT Γ-point phonons with their ground state (5 atoms, 108 k-points): 9 s on 4 vCPUs (AMD EPYC)."]}}